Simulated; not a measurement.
{"material": "amorphous Mg₀.₉B₀.₁O₁.₀₅ on GaN", "family": "amorphous insulators on GaN and silicon carbide", "design": {"channel": "GaN", "host": "Mg", "guest": "B", "share": 0.1, "nitrogen": 0}, "what": "one cell of amorphous Mg₀.₉B₀.₁O₁.₀₅", "formula": "Mg58B6O67", "method": "Quenched from the melt with the learned potential PET-MAD, which also gave the vibrations, and relaxed with its cell in r²SCAN (our DFT code). The gap with vibrations is from one snapshot, so its difference from the gap at rest is noisy. A gap is at Γ. It passes over one filled level for every 20 anions, and up to as many empty ones that are spread over fewer than ten atoms. The optical permittivity is from r²SCAN in VASP.", "check_against_measurements": {"summary": "Barriers for holes were compared with 18 photoemission values from three groups, mostly of simple oxides on GaN. A change of insulator within one group's values was 0.63 eV off, against 1.03 eV for predicting no change, but among the metal oxides alone it was hardly better than predicting no change. Barriers for electrons failed the same check (1.6 eV off, no better than no change), and oxynitrides, the interface's own dipole and the other properties are unchecked.", "properties": {"barrier for holes": {"bar": "missed, with an error in a change of 0.63 eV, where 0.5 was allowed and predicting no change gives 1.03", "least_change_taken_as_resolved": "0.65 eV"}}, "failed": {"barrier for electrons": "an error in a change of 1.63 eV, against a bar of 0.50 and 1.60 for predicting no change"}}, "known_limit": "Against 12 measured cases on GaN and SiC, ten of this method's conduction edges were within about 0.8 eV, as often high as low. MgO's was about 3 eV too low, and that of an oxide of Al and Ti 1.5 eV too high. So a change in the barrier for electrons between insulators was no better than predicting none.", "caveats": ["By our own rule, a cell is partly crystallised if its cations' strongest Bragg peak is over half a perfect crystal's. Glassy ones have 0.15 to 0.4 of it, and some lie between.", "The hybrid's gaps of these glasses can miss those of real films by about 2 eV either way. Silica's is 9.9 eV against a measured 8.9 (Afanas'ev and Stesmans, 2000), and MgO's barriers on GaN are 2.3 eV for holes and 0.1 for electrons, against a measured 1.2 and 2.8 (Supardan and colleagues, 2019)."], "quench_ps": 13.8, "partly_crystallised": false, "density_g_cm3": 2.878, "optical_permittivity_zz": 2.818, "gap_ev": {"r2scan": 3.699, "hse06": 4.682, "dielectric_dependent_pbe0": 6.418, "dielectric_dependent_pbe0_with_vibrations": 6.139}, "cations": {"B": {"anions_around": 3.0, "median_bond_angstrom": 1.378}, "Mg": {"anions_around": 4.707, "median_bond_angstrom": 2.029}}, "largest_force_left_ev_angstrom": 0.041, "structure_from_learned_potential": {"lattice_angstrom": [[11.402, 0.0, 0.0], [0.0, 11.402, 0.0], [0.0, 0.0, 11.402]], "sites_fractional": [["O", 0.2363, 0.0299, 0.4386], ["O", 0.1354, 0.5823, 0.3745], ["B", 0.4085, 0.7759, 0.674], ["O", 0.0679, 0.1227, 0.8571], ["O", 0.9126, 0.925, 0.7082], ["Mg", 0.2618, 0.7154, 0.5217], ["O", 0.8857, 0.0986, 0.2173], ["Mg", 0.6078, 0.8723, 0.4162], ["O", 0.3818, 0.4877, 0.4361], ["Mg", 0.462, 0.3508, 0.361], ["O", 0.8981, 0.6201, 0.3965], ["Mg", 0.0974, 0.2253, 0.9938], ["Mg", 0.7518, 0.6146, 0.9564], ["Mg", 0.5973, 0.6674, 0.6712], ["O", 0.3494, 0.0385, 0.2347], ["B", 0.1222, 0.4342, 0.8937], ["O", 0.5737, 0.3481, 0.8402], ["Mg", 0.8371, 0.778, 0.7374], ["Mg", 0.1467, 0.2058, 0.723], ["O", 0.805, 0.8091, 0.1977], ["Mg", 0.225, 0.6929, 0.2715], ["B", 0.6452, 0.2273, 0.166], ["Mg", 0.0991, 0.9241, 0.4205], ["Mg", 0.8386, 0.1341, 0.3792], ["O", 0.0812, 0.3607, 0.807], ["O", 0.1196, 0.7954, 0.8434], ["Mg", 0.4858, 0.6143, 0.3632], ["O", 0.9791, 0.4384, 0.1929], ["O", 0.8618, 0.4932, 0.9067], ["Mg", 0.2478, 0.1697, 0.3185], ["Mg", 0.0246, 0.0112, 0.185], ["O", 0.0417, 0.4174, 0.5428], ["O", 0.3368, 0.309, 0.2512], ["O", 0.6936, 0.5434, 0.607], ["O", 0.4297, 0.6726, 0.6158], ["O", 0.6864, 0.0608, 0.6533], ["Mg", 0.8471, 0.43, 0.0805], ["O", 0.104, 0.7919, 0.523], ["Mg", 0.3802, 0.2263, 0.577], ["Mg", 0.5835, 0.9306, 0.6554], ["Mg", 0.2324, 0.6683, 0.7967], ["Mg", 0.0658, 0.5026, 0.6976], ["O", 0.7048, 0.3205, 0.1219], ["Mg", 0.7298, 0.3405, 0.3399], ["Mg", 0.3699, 0.9398, 0.379], ["Mg", 0.8087, 0.9589, 0.5702], ["Mg", 0.1149, 0.8134, 0.0991], ["O", 0.839, 0.7515, 0.9058], ["O", 0.7117, 0.7999, 0.6143], ["O", 0.9349, 0.2752, 0.0313], ["O", 0.2554, 0.532, 0.174], ["O", 0.4972, 0.8192, 0.7453], ["O", 0.4567, 0.4455, 0.0356], ["Mg", 0.8468, 0.8645, 0.036], ["Mg", 0.0699, 0.8469, 0.6796], ["Mg", 0.8133, 0.5238, 0.7358], ["O", 0.596, 0.4442, 0.3173], ["Mg", 0.7566, 0.652, 0.4878], ["O", 0.7319, 0.2562, 0.4944], ["O", 0.8027, 0.1701, 0.8641], ["Mg", 0.6526, 0.1694, 0.7834], ["O", 0.4849, 0.9516, 0.5172], ["Mg", 0.4939, 0.2662, 0.9742], ["O", 0.6212, 0.622, 0.8435], ["Mg", 0.9808, 0.2611, 0.2099], ["Mg", 0.6812, 0.6917, 0.2214], ["Mg", 0.8295, 0.139, 0.0347], ["O", 0.5072, 0.6539, 0.1831], ["Mg", 0.2836, 0.9944, 0.6021], ["Mg", 0.7372, 0.9709, 0.2305], ["O", 0.3104, 0.1321, 0.7005], ["O", 0.0219, 0.6735, 0.0898], ["B", 0.1413, 0.3521, 0.509], ["O", 0.265, 0.987, 0.9548], ["O", 0.3488, 0.7626, 0.3713], ["O", 0.2819, 0.7705, 0.1194], ["O", 0.6313, 0.7058, 0.3882], ["O", 0.2303, 0.3311, 0.5895], ["O", 0.3019, 0.8293, 0.6651], ["O", 0.4179, 0.4385, 0.7388], ["O", 0.1551, 0.3948, 0.0009], ["Mg", 0.681, 0.3729, 0.6043], ["O", 0.5586, 0.9339, 0.2623], ["Mg", 0.9963, 0.6726, 0.9133], ["Mg", 0.4867, 0.5141, 0.88], ["Mg", 0.3718, 0.6116, 0.0806], ["Mg", 0.308, 0.3677, 0.0938], ["O", 0.1284, 0.1543, 0.1629], ["O", 0.3226, 0.223, 0.9881], ["O", 0.7319, 0.564, 0.1139], ["O", 0.5322, 0.2867, 0.6481], ["O", 0.1207, 0.5527, 0.87], ["B", 0.5041, 0.3556, 0.7429], ["Mg", 0.5316, 0.7543, 0.899], ["O", 0.5234, 0.1101, 0.8787], ["Mg", 0.031, 0.6422, 0.5073], ["O", 0.0726, 0.8549, 0.2639], ["O", 0.6671, 0.1843, 0.2761], ["Mg", 0.9896, 0.464, 0.3597], ["O", 0.0077, 0.9326, 0.0349], ["O", 0.9912, 0.1759, 0.6281], ["O", 0.7367, 0.9959, 0.0532], ["Mg", 0.4507, 0.8257, 0.1798], ["Mg", 0.3325, 0.4934, 0.5999], ["O", 0.9017, 0.3044, 0.3659], ["O", 0.9672, 0.0323, 0.479], ["Mg", 0.576, 0.0165, 0.012], ["O", 0.2007, 0.595, 0.6406], ["O", 0.5528, 0.1737, 0.1087], ["Mg", 0.2807, 0.0907, 0.0931], ["O", 0.7327, 0.9971, 0.4183], ["Mg", 0.9169, 0.0848, 0.7752], ["Mg", 0.3541, 0.1029, 0.8611], ["Mg", 0.0968, 0.5226, 0.1117], ["Mg", 0.888, 0.3231, 0.8587], ["Mg", 0.9003, 0.3025, 0.5492], ["Mg", 0.5872, 0.48, 0.1496], ["O", 0.9399, 0.636, 0.6824], ["Mg", 0.2488, 0.4501, 0.3275], ["Mg", 0.1059, 0.9634, 0.9003], ["Mg", 0.5016, 0.1056, 0.2697], ["O", 0.3751, 0.6669, 0.9067], ["O", 0.1131, 0.0119, 0.6344], ["Mg", 0.6173, 0.1248, 0.5018], ["B", 0.0261, 0.0714, 0.5772], ["O", 0.8306, 0.3621, 0.6953], ["O", 0.1496, 0.3157, 0.3958], ["O", 0.467, 0.1917, 0.4303], ["Mg", 0.3289, 0.8344, 0.9674], ["O", 0.4925, 0.8671, 0.0137], ["Mg", 0.9431, 0.7196, 0.2514]]}, "structure_after_r2scan": {"lattice_angstrom": [[11.406, 0.252, -0.009], [0.252, 11.135, -0.038], [-0.009, -0.038, 11.574]], "sites_fractional": [["O", 0.2373, 0.0375, 0.4375], ["O", 0.1184, 0.5903, 0.3477], ["B", 0.4095, 0.7738, 0.6782], ["O", 0.0646, 0.1247, 0.853], ["O", 0.9153, 0.925, 0.7011], ["Mg", 0.2727, 0.7092, 0.5231], ["O", 0.8913, 0.0943, 0.2219], ["Mg", 0.6093, 0.8737, 0.4219], ["O", 0.3661, 0.5003, 0.4322], ["Mg", 0.4562, 0.3552, 0.3662], ["O", 0.8966, 0.6172, 0.4077], ["Mg", 0.0967, 0.222, 0.9945], ["Mg", 0.7526, 0.6156, 0.9579], ["Mg", 0.6018, 0.6707, 0.6758], ["O", 0.3552, 0.0294, 0.2298], ["B", 0.1268, 0.4303, 0.8923], ["O", 0.5664, 0.3349, 0.8101], ["Mg", 0.838, 0.782, 0.7411], ["Mg", 0.1469, 0.2019, 0.7193], ["O", 0.8141, 0.8036, 0.2121], ["Mg", 0.2215, 0.7093, 0.2719], ["B", 0.65, 0.2287, 0.1692], ["Mg", 0.1063, 0.9222, 0.4194], ["Mg", 0.8449, 0.132, 0.3805], ["O", 0.0862, 0.3575, 0.8053], ["O", 0.1192, 0.7946, 0.8418], ["Mg", 0.4849, 0.6163, 0.3602], ["O", 0.9763, 0.4381, 0.1917], ["O", 0.8627, 0.4875, 0.9109], ["Mg", 0.2448, 0.1726, 0.3138], ["Mg", 0.0349, 0.0095, 0.1891], ["O", 0.0372, 0.4268, 0.5396], ["O", 0.3387, 0.3073, 0.2503], ["O", 0.6996, 0.5433, 0.6122], ["O", 0.4349, 0.6663, 0.6231], ["O", 0.6778, 0.0706, 0.6491], ["Mg", 0.8451, 0.4283, 0.0819], ["O", 0.1085, 0.7868, 0.5193], ["Mg", 0.3718, 0.2162, 0.5665], ["Mg", 0.5767, 0.9395, 0.659], ["Mg", 0.2393, 0.6625, 0.795], ["Mg", 0.0735, 0.5011, 0.6987], ["O", 0.7059, 0.3273, 0.1349], ["Mg", 0.7225, 0.3452, 0.3432], ["Mg", 0.3739, 0.9431, 0.3812], ["Mg", 0.8058, 0.9586, 0.5718], ["Mg", 0.1118, 0.8081, 0.0906], ["O", 0.8337, 0.7549, 0.9066], ["O", 0.7111, 0.8042, 0.6176], ["O", 0.9328, 0.2655, 0.0343], ["O", 0.2553, 0.5322, 0.1649], ["O", 0.4968, 0.822, 0.7466], ["O", 0.4646, 0.4429, 0.0325], ["Mg", 0.8564, 0.847, 0.05], ["Mg", 0.0763, 0.8433, 0.6761], ["Mg", 0.8164, 0.5192, 0.7418], ["O", 0.5842, 0.4504, 0.3185], ["Mg", 0.7545, 0.6503, 0.4923], ["O", 0.7245, 0.2676, 0.4981], ["O", 0.8068, 0.1572, 0.8694], ["Mg", 0.6596, 0.1638, 0.7911], ["O", 0.4771, 0.9478, 0.5229], ["Mg", 0.4982, 0.2655, 0.9686], ["O", 0.6228, 0.618, 0.8446], ["Mg", 0.9745, 0.2584, 0.2086], ["Mg", 0.681, 0.6976, 0.2265], ["Mg", 0.8511, 0.112, 0.0318], ["O", 0.5049, 0.6597, 0.1846], ["Mg", 0.2887, 0.9897, 0.6001], ["Mg", 0.742, 0.9701, 0.2361], ["O", 0.3165, 0.1285, 0.7001], ["O", 0.0129, 0.6764, 0.0791], ["B", 0.1365, 0.3553, 0.5041], ["O", 0.2623, 0.9916, 0.9512], ["O", 0.3459, 0.7658, 0.3744], ["O", 0.2805, 0.7766, 0.1172], ["O", 0.63, 0.704, 0.3918], ["O", 0.2234, 0.3248, 0.5829], ["O", 0.2996, 0.8258, 0.6698], ["O", 0.3875, 0.4444, 0.7653], ["O", 0.1514, 0.39, 0.0007], ["Mg", 0.6685, 0.373, 0.6205], ["O", 0.5652, 0.9315, 0.267], ["Mg", 0.9949, 0.6683, 0.9002], ["Mg", 0.4856, 0.5187, 0.8827], ["Mg", 0.3722, 0.6162, 0.0827], ["Mg", 0.3129, 0.3684, 0.0922], ["O", 0.1324, 0.1532, 0.1637], ["O", 0.3322, 0.221, 0.9894], ["O", 0.7287, 0.5697, 0.1133], ["O", 0.4891, 0.3368, 0.6183], ["O", 0.1308, 0.5504, 0.8674], ["B", 0.4772, 0.3665, 0.7338], ["Mg", 0.5339, 0.7586, 0.8995], ["O", 0.5307, 0.1023, 0.8778], ["Mg", 0.0418, 0.6326, 0.5024], ["O", 0.0839, 0.8502, 0.2618], ["O", 0.6672, 0.1825, 0.2785], ["Mg", 0.9842, 0.4596, 0.3567], ["O", 0.0054, 0.9421, 0.0363], ["O", 0.9905, 0.1795, 0.6234], ["O", 0.7433, 0.9858, 0.0615], ["Mg", 0.4474, 0.839, 0.1788], ["Mg", 0.3379, 0.481, 0.5996], ["O", 0.8964, 0.3049, 0.3674], ["O", 0.9714, 0.0323, 0.4758], ["Mg", 0.586, 0.015, 0.014], ["O", 0.2018, 0.5918, 0.6351], ["O", 0.5623, 0.1762, 0.1061], ["Mg", 0.2863, 0.0896, 0.0911], ["O", 0.7344, 0.9984, 0.4221], ["Mg", 0.9211, 0.0867, 0.7665], ["Mg", 0.36, 0.1003, 0.8603], ["Mg", 0.0929, 0.5225, 0.1117], ["Mg", 0.8885, 0.314, 0.865], ["Mg", 0.892, 0.3103, 0.5513], ["Mg", 0.5877, 0.484, 0.1513], ["O", 0.9426, 0.6336, 0.7039], ["Mg", 0.2426, 0.4565, 0.3189], ["Mg", 0.1045, 0.9632, 0.8997], ["Mg", 0.5017, 0.1086, 0.2644], ["O", 0.3793, 0.6716, 0.9088], ["O", 0.1172, 0.0111, 0.6305], ["Mg", 0.6216, 0.1317, 0.4929], ["B", 0.0288, 0.0726, 0.5724], ["O", 0.8242, 0.351, 0.705], ["O", 0.145, 0.3244, 0.3901], ["O", 0.4664, 0.1874, 0.4256], ["Mg", 0.3297, 0.8365, 0.9687], ["O", 0.4922, 0.8729, 0.0153], ["Mg", 0.9542, 0.7094, 0.2647]]}, "run_times": ["r²SCAN and HSE06 on the channel's crystal in our DFT code (4 atoms): 11 s on 16 vCPUs (Intel Xeon).", "melt, quench and vibrations of the glass with PET-MAD, 6 runs (131 atoms): 2,729 to 3,323 s each on 4 vCPUs (AMD EPYC).", "r²SCAN relaxation of the glass in our DFT code, 6 runs (131 atoms): 112 to 210 s each on 16 vCPUs (AMD EPYC).", "levels of the glass in our DFT code, once with HSE06 and twice with dielectric-dependent PBE0, 6 runs (131 atoms): 301 to 661 s each on 16 vCPUs (AMD EPYC, Intel Xeon).", "melt and quench of the insulator on the channel with PET-MAD, 10 runs (308 atoms): 829 to 6,040 s each on 16 vCPUs (AMD EPYC, Intel Xeon).", "r²SCAN relaxation of the stack in our DFT code, 10 runs (398 atoms): 351 to 791 s each on 16 vCPUs (AMD EPYC, Intel Xeon)."]}